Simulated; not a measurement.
{"formula": "ZnV2O4", "space_group": "P1", "property": "band gap and magnetic moments under pressure", "method": {"name": "r²SCAN+U (U = 1 eV on V), from cells of slightly less and more volume with the shape and atoms relaxed, at 0 K", "program": "dft", "known_error": "In our tests of r²SCAN on nine mostly stiff crystals without moments, the gap's dE/d ln V was on average 1.0 eV from the measured one and its dE/dP 7 meV per GPa, though a soft crystal's error per GPa can be many times that, and those tests say nothing of a magnet's slopes."}, "notes": ["The remaining notes are on the crystal's structure and ground state.", "In our tests on oxides, the gap in r²SCAN with a U missed measured ones by 0.5 eV on average, and was about as often too wide as too narrow.", "r²SCAN+U can choose the wrong magnetic order, or give one to a crystal that really has none.", "With a U, an order of the d orbitals can distort a crystal far more than it really does."], "structure": {"cell": {"a": 5.938, "b": 5.947, "c": 14.606, "alpha": 89.49, "beta": 89.61, "gamma": 60.22}, "sites": [["Zn", "1a", 0, 0, 0], ["Zn", "1a", 0.0014, 0.9967, 0.3777], ["Zn", "1a", 0.3351, 0.3335, 0.0822], ["Zn", "1a", 0.6618, 0.6681, 0.6661], ["Zn", "1a", 0.6654, 0.6669, 0.4204], ["Zn", "1a", 0.9985, 0.0007, 0.7497], ["V", "1a", 0.1629, 0.6658, 0.5423], ["V", "1a", 0.1637, 0.1676, 0.542], ["V", "1a", 0.3283, 0.3371, 0.7095], ["V", "1a", 0.3347, 0.3325, 0.3325], ["V", "1a", 0.3359, 0.8309, 0.2075], ["V", "1a", 0.499, 0.001, 0.8756], ["V", "1a", 0.5006, 0.4984, 0.8749], ["V", "1a", 0.6663, 0.6679, 0.041], ["V", "1a", 0.6676, 0.1649, 0.5426], ["V", "1a", 0.834, 0.8309, 0.2078], ["V", "1a", 0.8366, 0.3342, 0.2084], ["V", "1a", 0.997, 0.5007, 0.8745], ["O", "1a", 0.0056, 0.9936, 0.1355], ["O", "1a", 0.0203, 0.4849, 0.6201], ["O", "1a", 0.1552, 0.165, 0.2859], ["O", "1a", 0.1661, 0.6821, 0.2872], ["O", "1a", 0.1738, 0.6386, 0.7939], ["O", "1a", 0.1857, 0.1725, 0.7955], ["O", "1a", 0.3119, 0.8451, 0.4692], ["O", "1a", 0.325, 0.3428, 0.9485], ["O", "1a", 0.3405, 0.3292, 0.4628], ["O", "1a", 0.3567, 0.8183, 0.9526], ["O", "1a", 0.4759, 0.4918, 0.6239], ["O", "1a", 0.4815, 0.0326, 0.6233], ["O", "1a", 0.5085, 0.9711, 0.1262], ["O", "1a", 0.5244, 0.5034, 0.1278], ["O", "1a", 0.6415, 0.1808, 0.7986], ["O", "1a", 0.6631, 0.6709, 0.2824], ["O", "1a", 0.6701, 0.6597, 0.8017], ["O", "1a", 0.6813, 0.1549, 0.2839], ["O", "1a", 0.8119, 0.8278, 0.9559], ["O", "1a", 0.8236, 0.3623, 0.9579], ["O", "1a", 0.843, 0.31, 0.4657], ["O", "1a", 0.848, 0.838, 0.4654], ["O", "1a", 0.9771, 0.5162, 0.1302], ["O", "1a", 0.9912, 0.0026, 0.6167]], "relaxed_in": "r²SCAN+U (U = 1 eV on V)", "starting_structure": "a calculated one from the Alexandria database"}, "values": {"gap_slope_with_pressure_meV_per_GPa": -11.0, "gap_slope_with_log_volume_eV": 2.07, "least_direct_gap_slope_with_log_volume_eV": 1.85, "log_moment_slope_with_log_volume": 0.25, "hydrostatic_bulk_modulus_GPa": 189}, "ground_state": {"method": "r²SCAN+U", "program": "dft", "energy_above_hull_meV_per_atom": 25, "band_gap_eV": 1.07, "magnetic_order": "antiferromagnetic"}, "notes_on_the_results": {"notes": ["With 2% less and more volume (steps of 0.02 in ln V), and the shape and atoms relaxed, in the same magnetic order, the pressure changes by +3.94 and −3.61 GPa, which is a bulk modulus of 189 GPa. Each 1% of volume changes a by 0.34%, b by 0.34% and c by 0.32%, and the angles too.", "The r²SCAN+U gap changes by −42 meV when squeezed and by +41 meV when stretched, so dE/d ln V is 2.07 eV and dE/dP is −11.0 meV per GPa.", "The least direct gap changes by −37 meV when squeezed and by +37 meV when stretched, so its dE/d ln V is 1.85 eV and its dE/dP is −9.8 meV per GPa.", "The integral of the spin density's size, which is 0.57 μB per atom, changes by −0.52% when squeezed and by +0.50% when stretched, so d ln m/d ln V is 0.25.", "The remaining notes are on the crystal's structure and ground state.", "The crystal's relaxation began in space group P3m1 with 42 atoms in the primitive cell, and didn't keep that symmetry.", "The crystal lies 25 meV per atom above another structure of this formula, one from the Materials Project in space group I4_1/a."]}, "run_times": {"this_property": ["r²SCAN+U relaxation in a fixed cell, 9 runs (84 atoms, 48 k-points, spin-polarised): from 7.5 min (2 steps) to 21 min (6 steps) on 32 vCPUs (AMD EPYC), summing to 2.5 h.", "r²SCAN+U single point with band energies, 3 runs (84 atoms, 48 k-points, spin-polarised): from 7.5 min to 12 min (both of those: bands at 48 k-points) on 16 vCPUs (AMD EPYC), summing to 30 min.", "Together these used 88 vCPU-hours."]}}